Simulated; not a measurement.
{"formula": "KCuThSe3", "space_group": "Cmcm", "property": "band gap", "method": {"name": "HSE06, without phonons or spin–orbit coupling, but for the values that name the coupling", "program": "dft", "known_error": "In our tests on 80 compounds of Cu or Ag, HSE06 missed the measured gap by 0.35 eV on average, and was usually too narrow."}, "notes": ["The change that spin–orbit coupling makes to the gap is from HSE06 made self-consistent with it.", "Coordinates of k are in the reciprocal axes of the conventional cell."], "values": {"band_gap_eV": 2.49, "gap_type": "indirect", "valence_top_at": "Γ", "conduction_bottom_at": "zone-boundary point k = (0, 1, 0)", "least_direct_gap_eV": 2.56, "least_direct_gap_at": "zone-boundary point k = (0, 1, 0)", "band_gap_with_spin_orbit_eV": 2.44, "least_direct_gap_with_spin_orbit_eV": 2.53}, "structure": {"cell": {"a": 4.188, "b": 14.241, "c": 10.898}, "sites": [["K", "4c", 0, 0.254, 0.25], ["Cu", "4c", 0, 0.5315, 0.25], ["Th", "4a", 0, 0, 0], ["Se", "4c", 0, 0.9313, 0.25], ["Se", "8f", 0, 0.3684, 0.5682]], "relaxed_in": "r²SCAN+rVV10", "starting_structure": "a calculated one from the Open Quantum Materials Database"}, "ground_state": {"method": "r²SCAN+rVV10", "program": "dft", "energy_above_hull_meV_per_atom": 0, "band_gap_eV": 1.9, "band_gap_with_spin_orbit_eV": 1.87, "magnetic_order": "none"}, "run_times": {"this_property": ["HSE06 single point, 2 runs (12 atoms): 28 s (12 k-points) and 46 s (48 k-points) on 16 vCPUs (Intel Xeon).", "HSE06+SOC single point (12 atoms, 12 k-points): 2.9 min on 16 vCPUs (Intel Xeon).", "Together these used 65 vCPU-minutes."]}}